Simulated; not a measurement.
{"formula": "Fe2NiZn", "space_group": "P4mm", "property": "band gap", "method": {"name": "HSE06, without phonons or spin–orbit coupling", "program": "dft", "known_error": "In our tests HSE06 closed several narrow gaps, of up to 0.3 eV, and an optical one of 0.75 eV. A zero can also be false where the real crystal has a lower symmetry."}, "notes": ["The remaining notes are on the crystal's structure and ground state.", "r²SCAN puts the magnetic metals Cr, Fe and Co too low in energy beside many of their compounds, so one that has been made can seem unstable, most of all where that element is among its competing phases.", "r²SCAN can give a metal moments that are too large, or that the real one lacks, and can choose the wrong order."], "structure": {"cell": {"a": 2.546, "c": 7.321}, "sites": [["Fe", "1a", 0, 0, 0], ["Fe", "1b", 0.5, 0.5, 0.2615], ["Ni", "1a", 0, 0, 0.4956], ["Zn", "1b", 0.5, 0.5, 0.7352]], "relaxed_in": "r²SCAN", "starting_structure": "a calculated one from the Alexandria database"}, "values": {"band_gap_eV": 0.0}, "ground_state": {"method": "r²SCAN", "program": "dft", "energy_above_hull_meV_per_atom": 76, "band_gap_eV": 0.0, "magnetic_order": "ferromagnetic"}, "notes_on_the_results": {"notes": ["Neither spin has a gap at the Fermi level in HSE06."]}, "run_times": {"this_property": ["HSE06 single point with band energies (4 atoms, 288 k-points, bands at 6 k-points, spin-polarised): 22 s on 16 vCPUs (AMD EPYC).", "HSE06 single point (4 atoms, 288 k-points, spin-polarised): 19 s on 16 vCPUs (Intel Xeon).", "Together these used 11 vCPU-minutes."]}}